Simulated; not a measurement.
{"formula": "RbK5Cl6", "space_group": "C2/m", "property": "band gap", "method": {"name": "HSE06, without phonons or spin–orbit coupling, but for the values that name the coupling", "program": "dft"}, "structure": {"cell": {"a": 7.703, "b": 13.339, "c": 7.701, "beta": 109.5}, "sites": [["Rb", "2a", 0, 0, 0], ["K", "2d", 0, 0.5, 0.5], ["K", "4g", 0, 0.3331, 0], ["K", "4h", 0, 0.1653, 0.5], ["Cl", "4i", 0.2566, 0, 0.7452], ["Cl", "8j", 0.2444, 0.3293, 0.7456]], "relaxed_in": "r²SCAN+rVV10", "starting_structure": "a calculated one from the Alexandria database"}, "values": {"band_gap_eV": 6.54, "gap_type": "direct", "valence_top_at": "Γ", "conduction_bottom_at": "Γ", "least_direct_gap_eV": 6.54, "band_gap_with_spin_orbit_eV": 6.5}, "ground_state": {"method": "r²SCAN+rVV10", "program": "dft", "energy_above_hull_meV_per_atom": 4, "band_gap_eV": 5.75, "magnetic_order": "none"}, "notes_on_the_results": {"notes": ["The gap with spin–orbit coupling is HSE06's, less the 0.04 eV that the coupling takes from the gap in r²SCAN on this structure."], "on_the_method": {"known_error": "In our tests on 19 halides to which it gave over 6 eV, HSE06 was 2 eV narrower than the measured gap on average."}}, "run_times": {"this_property": ["HSE06 single point with band energies (12 atoms, 20 k-points, bands at 3 k-points): 27 s on 16 vCPUs (Intel Xeon).", "r²SCAN single point, 2 runs (12 atoms): 9 s (3×3×3 k-mesh) and 20 s (5×5×5 k-mesh) on 4 vCPUs (Intel Xeon).", "r²SCAN single point with band energies (12 atoms, 3×3×3 k-mesh, bands at 80 k-points): 8 s on 16 vCPUs (Intel Xeon).", "r²SCAN single point with band energies (12 atoms, 3×3×3 k-mesh, bands at 5 k-points): 10 s on 4 vCPUs (Intel Xeon).", "r²SCAN+SOC single point with band energies (12 atoms, 3×3×3 k-mesh, with a search for the band edges over many further k-points): 8 s on 16 vCPUs (AMD EPYC).", "Together these used 14 vCPU-minutes.", "Of these, the runs added for a study of the band edges with spin–orbit coupling (methods run: r²SCAN, r²SCAN+SOC) used 6.9 vCPU-minutes.", "A calculation may also rest on runs that weren't added for it."]}}